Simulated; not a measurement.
{"formula": "Th3As2N2", "space_group": "C2/m", "property": "spin–orbit splittings at the band edges", "method": {"name": "r²SCAN with spin–orbit coupling", "program": "dft", "known_error": "In our tests on 11 semiconductors with no atom heavier than tellurium, r²SCAN's split-off energies were typically 5% under the measured ones (in Carrier and Wei, arXiv:cond-mat/0403409), while its gaps are usually too narrow, and its spin splittings have had only one test against measurement (Sakano et al., arXiv:1205.3005)."}, "notes": ["The bands, and so the gap, were made self-consistent with spin–orbit coupling, with no atom moved.", "The crystal has an inversion, which with time reversal keeps every level twofold, so no band's spins are split.", "Coordinates of k are in the reciprocal axes of the conventional cell."], "values": {"r²SCAN_gap_without_the_coupling_eV": 0.79, "r²SCAN_gap_with_the_coupling_eV": 0.78, "valence_top_at": "near k = (0, 0.13, 0)", "conduction_bottom_at": "zone-boundary point k = (1, 0, 0)", "valence_spin_splitting_meV": 0, "valence_spin_splitting_coefficient_α_eV_Å": 0, "conduction_spin_splitting_meV": 0, "conduction_spin_splitting_coefficient_α_eV_Å": 0}, "structure": {"cell": {"a": 12.738, "b": 4.053, "c": 7.254, "beta": 122.36}, "sites": [["Th", "2a", 0, 0, 0], ["Th", "4i", 0.1921, 0, 0.746], ["As", "4i", 0.431, 0, 0.6554], ["N", "4i", 0.2048, 0, 0.0841]], "relaxed_in": "r²SCAN", "starting_structure": "a calculated one from the Alexandria database"}, "ground_state": {"method": "r²SCAN", "program": "dft", "energy_above_hull_meV_per_atom": 0, "magnetic_order": "none"}, "notes_on_the_results": {"notes": ["Without the coupling, neither edge is a threefold level that lies clear of the other bands, so no split-off energy is given.", "The remaining notes are on the crystal's structure and ground state.", "At its size, the gap in r²SCAN is typically 20 to 40% too narrow, by our tests, and can be under half the real one."]}, "run_times": {"this_property": ["r²SCAN+SOC single point with band energies (7 atoms, 108 k-points, with a search for the band edges over many further k-points): 20 s on 16 vCPUs (Intel Xeon)."]}}